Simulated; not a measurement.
{"formula": "C14H18BrNOS", "space_group": "P2_1", "property": "spin–orbit splittings at the band edges", "method": {"name": "r²SCAN with spin–orbit coupling", "program": "dft", "known_error": "In our tests on 11 semiconductors with no atom heavier than tellurium, r²SCAN's split-off energies were typically 5% under the measured ones (in Carrier and Wei, arXiv:cond-mat/0403409), while its gaps are usually too narrow, and its spin splittings have had only one test against measurement (Sakano et al., arXiv:1205.3005)."}, "notes": ["The bands, and so the gap, were made self-consistent with spin–orbit coupling, with no atom moved.", "Coordinates of k are in the reciprocal axes of the conventional cell.", "The remaining notes are on the crystal's structure and ground state.", "In a crystal of molecules, the gap in r²SCAN+rVV10 was typically 35 to 45% narrower than by G₀W₀ in our tests."], "caution": "The crystal's structure or ground state is in some doubt; see the notes after the results.", "structure": {"cell": {"a": 11.1, "b": 4.901, "c": 13.128, "beta": 92.37}, "sites": [["C", "2a", 0.0467, 0, 0.2354], ["C", "2a", 0.0342, 0.636, 0.1131], ["C", "2a", 0.0779, 0.5228, 0.7678], ["C", "2a", 0.0911, 0.154, 0.8903], ["C", "2a", 0.1046, 0.8077, 0.1761], ["C", "2a", 0.1184, 0.1262, 0.5321], ["C", "2a", 0.1457, 0.3482, 0.8305], ["C", "2a", 0.2018, 0.9202, 0.4842], ["C", "2a", 0.2403, 0.7955, 0.1821], ["C", "2a", 0.2997, 0.7678, 0.0827], ["C", "2a", 0.3076, 0.8304, 0.5541], ["C", "2a", 0.3836, 0.9407, 0.0528], ["C", "2a", 0.391, 0.0671, 0.5803], ["C", "2a", 0.4261, 0.661, 0.3191], ["H", "2a", 0.042, 0.174, 0.4801], ["H", "2a", 0.0998, 0.1366, 0.2842], ["H", "2a", 0.0761, 0.4836, 0.0662], ["H", "2a", 0.0818, 0.0486, 0.6027], ["H", "2a", 0.1215, 0.6759, 0.7228], ["H", "2a", 0.1453, 0.0187, 0.9387], ["H", "2a", 0.1643, 0.318, 0.5506], ["H", "2a", 0.1501, 0.7406, 0.4593], ["H", "2a", 0.2381, 0.0073, 0.415], ["H", "2a", 0.2755, -0.0249, 0.2223], ["H", "2a", 0.2741, 0.5934, 0.0353], ["H", "2a", 0.2757, 0.7414, 0.6247], ["H", "2a", 0.3583, 0.6697, 0.5167], ["H", "2a", 0.3448, 0.2239, 0.6229], ["H", "2a", 0.4107, 0.1148, 0.0996], ["H", "2a", 0.4266, 0.915, -0.0192], ["H", "2a", 0.4205, 0.162, 0.5098], ["H", "2a", 0.4888, 0.2754, 0.3466], ["O", "2a", 0.4412, 0.9089, 0.3229], ["N", "2a", 0.5039, 0.4778, 0.3586], ["S", "2a", 0.2903, 0.509, 0.2648], ["Br", "2a", 0.3167, 0.3787, 0.8326]], "relaxed_in": "r²SCAN+rVV10", "starting_structure": "a measured one from the Crystallography Open Database"}, "values": {"r²SCAN_gap_without_the_coupling_eV": 3.79, "r²SCAN_gap_with_the_coupling_eV": 3.79, "valence_top_at": "near k = (0.42, 0.48, −0.5)", "conduction_bottom_at": "zone-boundary point k = (0.5, 0, −0.5)", "valence_spin_splitting_meV": 3, "conduction_spin_splitting_meV": 0, "conduction_spin_splitting_coefficient_α_eV_Å": "under 0.05"}, "ground_state": {"method": "r²SCAN+rVV10", "program": "dft", "energy_above_hull_meV_per_atom": 180, "magnetic_order": "none"}, "notes_on_the_results": {"notes": ["Without the coupling, neither edge is a threefold level that lies clear of the other bands, so no split-off energy is given.", "Spins at the valence edge: the band's two branches lie 2.6 meV apart. The edge lies 0.054 Å⁻¹ from the zone-boundary point k = (0.5, 0.5, −0.5), where time reversal makes them meet, and 1.9 meV higher than the band there. At that point the level is fourfold, or nearly, so no one linear coefficient describes it. In the directions that were tried, a step of 0.004 Å⁻¹ parts the two levels nearest the gap as an α of up to 0.11 eV Å would, which doesn't count.", "Spins at the conduction edge: the band's two branches lie within 1 meV of each other. Near the zone-boundary point k = (0.5, 0, −0.5) they have no splitting that is linear in k, or one with a coefficient under 0.05 eV Å.", "The remaining notes are on the crystal's structure and ground state.", "The crystal's relaxation moved far from the starting structure.", "Its volume ends 10% smaller and its cell's c ends 8% shorter than in the measured structure from which it began. The calculation leaves out thermal and zero-point expansion."]}, "run_times": {"this_property": ["r²SCAN single point, 2 runs (72 atoms): 12 s (12 k-points) and 29 s (72 k-points) on 16 vCPUs (AMD EPYC).", "r²SCAN single point with band energies, 5 runs (72 atoms, 12 k-points): from 17 s (bands at 10 k-points) to 47 s (bands at 60 k-points) on 16 vCPUs, summing to 2.4 min.", "r²SCAN+SOC single point with band energies (72 atoms, 12 k-points, with a search for the band edges over many further k-points): 2.7 min on 16 vCPUs (AMD EPYC).", "Together these used 93 vCPU-minutes."]}}